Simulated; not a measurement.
{"formula": "MoPt", "space_group": "Pmma", "property": "plasma frequency and Fermi velocity", "method": {"name": "r²SCAN", "program": "The DFT code and BoltzTraP2 26.3.1", "known_error": "In our tests on 28 metals, its plasma frequencies missed the measured ones by 13% in the median and were mostly too high, most of all in the magnets Fe and FeSn, at 1.7 and 2.6 times the measured."}, "notes": ["BoltzTraP2 interpolated the bands from 528 irreducible k-points. The sums over the Fermi surface are at 300 K, without spin–orbit coupling. The plasma frequency is Drude's, unscreened. All electrons are taken to have one mean free path λ, which isn't calculated. Correlations that make electrons heavier are left out."], "structure": {"cell": {"a": 4.476, "b": 2.729, "c": 4.952}, "sites": [["Mo", "2e", 0.25, 0, 0.1623], ["Pt", "2f", 0.25, 0.5, 0.6632]], "relaxed_in": "r²SCAN", "starting_structure": "a calculated one from the Materials Project"}, "values": {"plasma_frequency_eV": 5.07, "rms_fermi_velocity_1e5_m_per_s": 4.6, "resistivity_times_mean_free_path_1e-16_ohm_m2": 10.0, "lowest_plasma_frequency_eV": 3.53, "highest_plasma_frequency_eV": 6.21, "resistivity_times_mean_free_path_along_best_axis_1e-16_ohm_m2": 7.41, "resistivity_times_mean_free_path_along_worst_axis_1e-16_ohm_m2": 18.3}, "ground_state": {"method": "r²SCAN", "program": "dft", "energy_above_hull_meV_per_atom": 0, "magnetic_order": "none"}, "notes_on_the_results": {"notes": ["The plasma frequency is 6.21 eV along b, 5.11 along a and 3.53 along c, with a root mean square of 5.07.", "The resistivity times λ is 7.41 × 10⁻¹⁶ Ω m² along b, 9.12 along a and 18.3 along c, with a harmonic mean of 10.0."]}, "run_times": {"this_property": ["r²SCAN single point with band energies, 3 runs (4 atoms, 672 k-points): from 11 s (bands at 208 k-points) to 18 s (bands at 320 k-points) on 4 vCPUs, summing to 47 s.", "BoltzTraP2, band interpolation and Boltzmann transport, 2 runs (4 atoms, 6 bands): 16 s (528 irreducible k-points) and 17 s (208 irreducible k-points) on 4 vCPUs (AMD EPYC).", "Together these used 5.3 vCPU-minutes."]}}